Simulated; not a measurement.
{"material": "amorphous Zr₇₈P₂₂", "nominal_atomic_percent": {"P": 22.0, "Zr": 78.0}, "how_its_cells_were_made": "The learned potential PET-MAD-S 1.6 cooled 6 melts of about 100 atoms (starting temperature 2300 to 2600 K) at 26 to 28 K/ps, with its pressure corrected to DFT's, to 45% of their starting temperature, and then to 300 K in a few ps. VASP, in r²SCAN at one k-point, without spin, then relaxed each glass's atoms and volume at 0 K. So fast a quench leaves more disorder than a real glass has, and the composition may really crystallise or unmix.", "cell": "Number 4 of 6. One cell's values scatter about the glass's.", "atoms_in_the_cell": {"P": 22, "Zr": 78}, "structure": {"method": "A learned potential's quench, relaxed in r²SCAN by VASP.", "cubic_cell_side_angstrom": 12.748, "positions_angstrom": {"P": [[7.27, 11.6, 8.74], [8.96, 8.75, 10.37], [1.29, 9.15, 4.73], [10.14, 12.13, 6.34], [7.68, 3.93, 3.64], [10.22, 10.01, 1.65], [11.6, 5.76, 2.92], [3.31, 0.87, 8.96], [11.63, 2.85, 5.66], [11.18, 2.11, 10.33], [7.69, 12.54, 3.53], [5.97, 6.29, 5.93], [10.25, 5.78, 12.14], [0.66, 12.16, 0.44], [12.28, 10.07, 9.4], [0.48, 6.62, 9.07], [3.8, 7.11, 10.27], [1.76, 4.17, 11.56], [1.88, 8.7, 1.14], [2.46, 4.46, 6.43], [6.54, 6.49, 0.74], [5.84, 3.41, 10.26]], "Zr": [[9.38, 9.45, 5.93], [3.71, 2.32, 11.44], [8.52, 6.67, 6.43], [1.31, 6.95, 2.94], [4.43, 3.11, 7.78], [8.21, 11.76, 0.97], [0.75, 4.34, 4.35], [1.6, 7.07, 6.44], [5.31, 12.14, 12.48], [7.37, 11.61, 5.99], [8.75, 8.04, 0.25], [7.65, 4.94, 11.72], [6.06, 8.9, 5.49], [12.3, 0.45, 4.77], [3.66, 9.0, 3.53], [1.63, 6.81, 11.91], [6.34, 7.66, 10.95], [9.15, 5.14, 1.73], [4.41, 7.39, 7.71], [4.0, 6.88, 1.53], [10.46, 10.41, 11.84], [8.11, 1.19, 7.6], [1.41, 11.89, 8.28], [6.9, 6.56, 3.45], [12.53, 4.8, 7.27], [11.23, 7.83, 7.9], [8.58, 3.05, 9.72], [5.13, 11.78, 3.59], [2.55, 12.37, 11.25], [4.53, 5.16, 11.88], [6.17, 1.76, 4.38], [0.79, 9.93, 11.85], [1.51, 1.97, 6.74], [6.96, 3.92, 6.12], [7.23, 10.51, 11.12], [9.85, 10.89, 8.68], [6.86, 2.04, 12.34], [10.08, 2.92, 12.54], [5.72, 4.11, 1.89], [1.9, 8.79, 9.19], [4.45, 0.2, 6.68], [11.3, 1.3, 7.87], [3.32, 2.37, 4.58], [1.35, 1.1, 2.43], [12.39, 10.38, 6.39], [3.01, 11.21, 1.37], [0.42, 2.06, 12.52], [3.24, 9.92, 6.54], [2.57, 4.07, 1.58], [6.44, 5.47, 8.75], [3.82, 9.29, 11.84], [12.48, 4.92, 0.61], [9.68, 4.01, 7.37], [12.16, 12.49, 10.73], [2.52, 5.1, 9.08], [5.86, 0.82, 9.67], [8.46, 1.94, 2.16], [11.05, 0.12, 1.28], [0.12, 10.35, 2.63], [11.78, 7.81, 1.04], [1.11, 2.18, 9.65], [9.74, 7.87, 3.31], [11.44, 2.79, 2.68], [4.56, 10.8, 9.11], [11.59, 7.77, 10.83], [10.05, 11.45, 3.79], [7.35, 8.94, 8.21], [5.95, 9.23, 1.17], [11.86, 7.51, 5.02], [9.03, 0.29, 10.72], [4.34, 1.4, 1.72], [7.61, 9.88, 3.26], [3.9, 5.58, 4.43], [9.93, 4.75, 4.63], [9.27, 1.61, 5.03], [11.9, 4.61, 10.24], [2.18, 11.88, 4.66], [9.15, 6.27, 9.6]]}}, "density": {"method": "The volume that VASP's r²SCAN gave after the learned potential's quench.", "known_error": "Against 31 measured amorphous metals it was 3% high on average, and its root-mean-square error in a change was 9%.", "g_per_cm3": 6.25}, "resistivity": {"method": "Calculated by the Kubo–Greenwood formula, in r²SCAN without spin, by our plane-wave PAW DFT code, at 500 eV on a shifted 3×3×3 mesh. The formula's delta function is broadened to a half-width of 0.1 eV at 1/e of its height. The conductivity is averaged over the axes. The structure is VASP's relaxed one, with no thermal motion, so the temperature enters only by the Fermi function. Spin–orbit coupling, localisation beyond the cell, and a real sample's impurities, voids and surfaces are left out.", "known_error": "It narrowly missed our bar on 93 measured amorphous metals with under 40% of Mn, Fe and Co. It was about 10% low on average, and the root-mean-square error of the logarithm was 26% (32% among films), against 53% for one constant. By a split made afterwards, the 71 that are based on transition metals give 21% against 28%, with 83% of clearly different pairs in the right order, where our bar is 85%. All ten that measure over 300 µΩ cm came out at 0.4 to 0.7 of that. Only one of the 93 held nitrogen, and none was a boride or phosphide of an early transition metal.", "cautions": ["Some of these results are doubtful; see the notes after them."], "at_300_k_microohm_cm": 207.0, "at_other_broadenings_microohm_cm": {"0.05 eV": 215.0, "0.2 eV": 189.0, "0.4 eV": 173.0}, "notes_on_the_results": {"cautions": ["In this cell, the program found no broadening at which the conductivity is level at 300 K.", "The ten checked alloys that were calculated at over 200 µΩ cm came out at 0.5 to 1.4 of their measured values, and mostly too low."]}}, "density_of_states": {"method": "Our sums over the same levels, in r²SCAN without spin, by our plane-wave PAW DFT code, each broadened by exp(−x²/s²) with s = 0.15 eV, and counting both spins.", "known_error": "It wasn't checked against measurements. A measured Sommerfeld coefficient is larger than the bare one, by the electrons' coupling to vibrations and spins.", "at_the_fermi_level_per_ev_and_atom": 0.82}, "run_times": ["r²SCAN ground state and Kubo–Greenwood sums in our DFT code (100 atoms): 295 s on 16 vCPUs (AMD EPYC)."]}